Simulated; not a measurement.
{"formula": "C14H16N2O6Zn", "space_group": "P2_1/c", "property": "spin–orbit splittings at the band edges", "method": {"name": "r²SCAN with spin–orbit coupling", "program": "dft", "known_error": "In our tests on 11 semiconductors with no atom heavier than tellurium, r²SCAN's split-off energies were typically 5% under the measured ones (in Carrier and Wei, arXiv:cond-mat/0403409), while its gaps are usually too narrow, and its spin splittings have had only one test against measurement (Sakano et al., arXiv:1205.3005)."}, "notes": ["The bands, and so the gap, were made self-consistent with spin–orbit coupling, with no atom moved.", "The crystal has an inversion, which with time reversal keeps every level twofold, so no band's spins are split.", "Coordinates of k are in the reciprocal axes of the conventional cell.", "The remaining notes are on the crystal's structure and ground state.", "The gap in r²SCAN+rVV10 is typically 20 to 30% too narrow, by our tests."], "values": {"r²SCAN_gap_without_the_coupling_eV": 3.61, "r²SCAN_gap_with_the_coupling_eV": 3.61, "valence_top_at": "Γ", "conduction_bottom_at": "near k = (0, 0, 0.33)", "valence_spin_splitting_meV": 0, "valence_spin_splitting_coefficient_α_eV_Å": 0, "conduction_spin_splitting_meV": 0, "conduction_spin_splitting_coefficient_α_eV_Å": 0}, "structure": {"cell": {"a": 9.093, "b": 8.438, "c": 11.065, "beta": 125}, "sites": [["N", "4e", 0.2578, 0.0678, 0.0546], ["H", "4e", 0.0181, 0.1543, 0.1997], ["H", "4e", 0.0918, -0.0132, 0.2865], ["H", "4e", 0.1475, 0.1762, 0.854], ["H", "4e", 0.1727, 0.0424, 0.6396], ["H", "4e", 0.2796, 0.7056, 0.3432], ["H", "4e", 0.2992, 0.0432, 0.5646], ["H", "4e", 0.389, 0.535, 0.76], ["H", "4e", 0.4395, 0.227, 0.4117], ["Zn", "2a", 0, 0, 0], ["C", "4e", 0.1449, 0.6684, 0.024], ["C", "4e", 0.2599, 0.5299, 0.1229], ["C", "4e", 0.2717, 0.1518, 0.9594], ["C", "4e", 0.4093, 0.6669, 0.3714], ["C", "4e", 0.4077, 0.0331, 0.1866], ["C", "4e", 0.4219, 0.5789, 0.2708], ["C", "4e", 0.4356, 0.2047, -0.0073], ["O", "4e", 0.0932, 0.0612, 0.2186], ["O", "4e", 0.0987, 0.6689, 0.8923], ["O", "4e", 0.1008, 0.7287, 0.5797]], "relaxed_in": "r²SCAN+rVV10", "starting_structure": "a measured one from the Crystallography Open Database"}, "ground_state": {"method": "r²SCAN+rVV10", "program": "dft", "energy_above_hull_meV_per_atom": 144, "magnetic_order": "none"}, "notes_on_the_results": {"notes": ["Without the coupling, neither edge is a threefold level that lies clear of the other bands, so no split-off energy is given.", "The remaining notes are on the crystal's structure and ground state.", "Its volume ends 5% smaller than in the measured structure from which it began. The calculation leaves out thermal and zero-point expansion."]}, "run_times": {"this_property": ["r²SCAN single point, 2 runs (78 atoms): 12 s (18 k-points) and 23 s (60 k-points) on 16 vCPUs (AMD EPYC).", "r²SCAN single point with band energies, 2 runs (78 atoms, 18 k-points): 9 s (bands at 6 k-points) and 27 s (bands at 46 k-points) on 16 vCPUs (AMD EPYC).", "r²SCAN+SOC single point with band energies (78 atoms, 18 k-points, with a search for the band edges over many further k-points): 33 s on 16 vCPUs (AMD EPYC).", "Together these used 28 vCPU-minutes."]}}